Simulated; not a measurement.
{"formula": "C14H16N14Zn", "space_group": "C2/m", "property": "relaxed structure and formation energy", "method": {"name": "r²SCAN+rVV10", "program": "dft", "known_error": "On molecular and organic crystals with hydrogen in our tests, none with a Hubbard U, it put 14 formation energies 0.1 eV per atom below their measured enthalpies, and made volumes 5% too small, on average. Its competing phases and elements may have used one too. Put on one zero, their energies agreed within 0.13 meV per atom in nine of ten, but about one magnetic run in fifty ended in another state."}, "notes": ["The hull is built from a list of measured and predicted phases of these elements, in the same method. Most of those were relaxed by a learned potential and then loosely by DFT, which in a few left the potential's cell as it was.", "The formation energy leaves out zero-point energy, which matters with so much hydrogen.", "An organic compound can lie far above the hull and still keep, since its bonds change only over high barriers.", "The groups are judged by their atoms' distances, and leave out bonds to metals.", "A label such as C1 counts that element's sites, in the structure's order.", "The formation energy is relative to hcp Zn, graphite, N₂ molecules and H₂ molecules.", "Our list of phases has no other structure of this formula, so none was compared.", "r²SCAN makes azides too stable beside N₂. In our tests without dispersion, 11 metal azides all came out below their measured formation enthalpies (Gray and Waddington, 1956, Proc. R. Soc. Lond. A 235, 106), by 0.5 to 1.1 eV for each N₃ group. So an azide can seem stable though the real one would release energy by giving off N₂.", "The gap in r²SCAN+rVV10 is typically 20 to 30% too narrow, by our tests."], "structure": {"cell": {"a": 16.014, "b": 9.037, "c": 6.915, "beta": 109.72}, "sites": [["Zn", "2a", 0, 0, 0], ["C", "4i", 0.2841, 0, 0.9599], ["C", "8j", 0.0943, 0.192, 0.7516], ["C", "8j", 0.1243, 0.2786, 0.0586], ["C", "8j", 0.1466, 0.3131, 0.7639], ["N", "4i", 0.0783, 0, 0.3205], ["N", "4i", 0.1566, 0, 0.3883], ["N", "4i", 0.234, 0, 0.4602], ["N", "8j", 0.0812, 0.171, 0.9364], ["N", "8j", 0.1651, 0.3674, 0.9599], ["H", "4i", 0.2252, 0, 1.005], ["H", "4i", 0.265, 0, 0.7928], ["H", "8j", 0.0658, 0.1196, 0.6225], ["H", "8j", 0.1286, 0.2956, 0.2162], ["H", "8j", 0.174, 0.3641, 0.6572]], "relaxed_in": "r²SCAN+rVV10", "before_relaxation": {"source": "a measured one from the Crystallography Open Database", "space_group": "C2/m", "cell": {"a": 16.218, "b": 9.116, "c": 7.036, "beta": 110.15}, "sites": [["Zn", "2a", 0, 0, 0], ["C", "4i", 0.2884, 0, 0.9613], ["C", "8j", 0.0936, 0.1929, 0.753], ["C", "8j", 0.1213, 0.279, 0.0525], ["C", "8j", 0.1438, 0.3129, 0.7651], ["N", "4i", 0.0816, 0, 0.3179], ["N", "4i", 0.1586, 0, 0.386], ["N", "4i", 0.2346, 0, 0.4583], ["N", "8j", 0.0798, 0.1714, 0.9337], ["N", "8j", 0.1614, 0.368, 0.9579], ["H", "4i", 0.2352, 0, 0.9948], ["H", "4i", 0.2715, 0, 0.8149], ["H", "8j", 0.0714, 0.1333, 0.6394], ["H", "8j", 0.1229, 0.2921, 0.1848], ["H", "8j", 0.1628, 0.3507, 0.6644]]}}, "values": {"formation_energy_eV_per_atom": 0.038, "energy_above_hull_meV_per_atom": 251, "cohesive_energy_eV_per_atom": 4.72, "band_gap_eV": 3.74, "gap_is_direct": false, "least_direct_gap_eV": 3.75, "density_g_per_cm3": 1.57, "volume_Å3_per_atom": 10.47, "magnetic_order": "none", "covalent_groups_of_non_metals_per_formula_unit": {"C7H8N4": 2, "N3": 2}, "dimensions_of_bonding": 1, "is_polar": false, "nearest_neighbours_Å": {"C–H": 1.08, "N–N": 1.17, "C–N": 1.32, "Zn–N": 2.15}, "neighbours": {"Zn": "6 N (2 at 2.15 and 4 at 2.16 Å) [ZnN₆ octahedron]", "C1": "2 H at 1.09 Å (110° apart) and 2 N at 1.45 Å (N–C–N 112°)", "C2 and C4": "1 H at 1.08 Å, 1 C at 1.36 Å and 1 N at 1.38 Å (C–C–N 106 to 110°)", "C3": "1 H at 1.08 Å and 2 N at 1.32 and 1.36 Å (N–C–N 111°)", "N1": "1 N at 1.18 Å and 1 Zn at 2.15 Å (N–N–Zn 126°)", "N2": "2 N at 1.17 and 1.18 Å (178° apart)", "N3": "1 N at 1.17 Å", "N4": "2 C at 1.32 and 1.38 Å (106° apart) and 1 Zn at 2.16 Å", "N5": "3 C (1 at 1.36, 1 at 1.38 and 1 at 1.45 Å)", "H1, H2, H3, H4 and H5": "1 C at 1.08 to 1.09 Å"}, "lowest_mixture_of_other_formulas": [{"formula": "C3H6N6", "space_group": "P2_1/c", "share_of_atoms": 0.667, "formation_energy_eV_per_atom": -0.23}, {"formula": "C", "share_of_atoms": 0.178}, {"formula": "Zn(NH2)2", "space_group": "I4_1/acd", "share_of_atoms": 0.156, "formation_energy_eV_per_atom": -0.384, "structure_is_from": "the Materials Project"}], "energy_above_that_mixture_meV_per_atom": 251}, "measured": ["Measured at an unlisted temperature: a = 16.218 Å, b = 9.116 Å, c = 7.036 Å and β = 110.15° (Zeitschrift für Kristallographie - New Crystal Structures 223, 381, 2008; COD 8102317). The relaxed volume is 3.5% smaller. In the measured cell, the relaxed fractional coordinates put every atom but H within 0.07 Å of its measured place, and every H within 0.24 Å. A measured place of H is often rough, above all where it was found with X-rays, which hardly see H and put it too near the atom that it is bonded to.", "Measured: volume 10.85 Å³/atom (293 K, diffraction)."], "notes_on_the_results": {"notes": ["DFT reaches this structure both by itself and after a learned potential has taken the relaxation's first steps. No distortion of lower symmetry was looked for, except any that an order of spins or orbitals brings, so the crystal may be unstable against one.", "The strongest bonds, judged by their lengths, form chains, and the shortest contact between those is N–H at 2.18 Å. Between atoms other than H it is C–N at 3.27 Å.", "No moments survive from a start with parallel spins.", "The band gap is indirect, from a point near k = (0.27, 0, 0.14) to Γ. At their nearest, the two edges' k-points lie 0.20 Å⁻¹ apart. The least direct gap lies at Γ. Here k is in the reciprocal axes of the conventional cell."]}, "run_times": {"relaxation_and_ground_state": ["The learned potential PET-MAD, first guess at the structure, which DFT may not use (45 atoms): 23 s on 4 vCPUs (AMD EPYC).", "r²SCAN+rVV10 single point, 2 runs (45 atoms, 24 k-points, spin-polarised): 8 to 12 s each on 16 vCPUs (AMD EPYC).", "r²SCAN+rVV10 relaxation, 4 runs (45 atoms): from 13 s (80 k-points, 2 steps) to 22 s (16 k-points, 10 steps) on 16 vCPUs (AMD EPYC), summing to 69 s.", "r²SCAN+rVV10 single point with band energies, 2 runs (45 atoms, 24 k-points): 8 s (bands at 15 k-points) and 16 s (bands at 65 k-points) on 16 vCPUs (AMD EPYC).", "Together these used 32 vCPU-minutes."]}}